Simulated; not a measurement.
{"formula": "VNi4Pd", "space_group": "F-43m", "property": "magnetic moments under pressure", "method": {"name": "r²SCAN, from cells of slightly less and more volume with the shape and atoms relaxed, at 0 K", "program": "dft", "known_error": "In our tests of r²SCAN on three strongly magnetic metals, the net moment's fall with pressure was within 12% of the measured one in two of them, but three times too small in YFe₂, and in 29 crystals whose d ln m/d ln V was 1 or more, another meta-GGA found no magnetic order in half, and typically differed by a factor of two in the rest."}, "caution": "The crystal's structure or ground state is in some doubt; see the notes after the results.", "structure": {"cell": {"a": 6.537}, "sites": [["V", "4a", 0, 0, 0], ["Ni", "16e", 0.6251, 0.6251, 0.6251], ["Pd", "4c", 0.25, 0.25, 0.25]], "relaxed_in": "r²SCAN", "starting_structure": "a calculated one from the Alexandria database"}, "values": {"log_moment_slope_with_log_volume": 5.96, "hydrostatic_bulk_modulus_GPa": 212}, "ground_state": {"method": "r²SCAN", "program": "dft", "energy_above_hull_meV_per_atom": 75, "magnetic_order": "ferrimagnetic", "kind_of_order_is_decided_in_this_method": false}, "notes_on_the_results": {"notes": ["With 2% less and more volume (steps of 0.02 in ln V), and the shape and atoms relaxed, in the same magnetic order, the pressure changes by +4.49 and −3.99 GPa, which is a bulk modulus of 212 GPa.", "The integral of the spin density's size, which is 0.39 μB per atom, changes by −10.91% when squeezed and by +12.92% when stretched, so d ln m/d ln V is 5.96. The net moment changes by −0.008 and −0.018 μB per formula unit.", "The remaining notes are on the crystal's structure and ground state.", "The magnetic order is undecided, since the lowest states are too close to rank with confidence. DFT often gives a metal weak moments that the real one lacks, so this one's may not be real."]}, "run_times": {"this_property": ["r²SCAN relaxation in a fixed cell, 3 runs (6 atoms, 11×11×11 k-mesh, spin-polarised): from 10 s (1 step) to 19 s (2 steps) on 16 vCPUs (Intel Xeon), summing to 43 s."]}}